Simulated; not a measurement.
{"formula": "AgPS3", "space_group": "C2/m", "property": "relaxed structure and formation energy", "method": {"name": "r²SCAN", "program": "dft", "known_error": "On compounds other than oxides and halides in our tests, it missed measured formation enthalpies by 0.06 eV per atom and volumes by 1.6% on average. Its competing phases and elements may have used any of our builds. Put on one zero, their energies agreed within 0.13 meV per atom in nine of ten, but about one magnetic run in fifty ended in another state."}, "notes": ["A learned potential took the relaxation's first steps, and DFT finished it. No distortion of lower symmetry was looked for, except any that an order of spins or orbitals brings, so the crystal may be unstable against one.", "The hull is built from a list of measured and predicted phases of these elements, in the same method. Most of those were relaxed by a learned potential and then loosely by DFT, which in a few left the potential's cell as it was.", "In our tests the cohesive energies of 22 transition metals missed by 0.4 eV per atom on average, and a compound carries its elements' errors in proportion.", "A label such as S1 counts that element's sites, in the structure's order.", "The formation energy is relative to fcc Ag, black P (measured enthalpies usually start from red P or else from white P, which lies higher) and orthorhombic S₈.", "r²SCAN puts Cu's and Ag's filled d levels too high, so such a compound's gap is typically 0.6 to 1.1 eV too narrow, and can close."], "caution": "Some of these results are doubtful; see the notes after them.", "values": {"formation_energy_eV_per_atom": -0.24, "energy_above_hull_meV_per_atom": 6, "cohesive_energy_eV_per_atom": 3.26, "band_gap_eV": 1.56, "gap_is_direct": false, "least_direct_gap_eV": 1.9, "density_g_per_cm3": 3.51, "volume_Å3_per_atom": 22.27, "magnetic_order": "none", "dimensions_of_bonding": 3, "is_polar": false, "nearest_neighbours_Å": {"P–S": 1.99, "Ag–S": 2.64}, "neighbours": {"Ag": "4 S at 2.64 Å and 1 Ag at 3.23 Å [AgS₄, with angles of 88, 100, 105 and 135°]", "P": "4 S (1 at 1.99, 1 at 2.01 and 2 at 2.13 Å)", "S1": "2 P at 2.13 Å (86° apart)", "S2": "1 P at 2.01 Å and 2 Ag at 2.64 Å", "S3": "1 P at 1.99 Å and 2 Ag at 2.64 Å"}, "lowest_mixture_of_other_formulas": [{"formula": "Ag4P2S7", "space_group": "C2/c", "share_of_atoms": 0.65, "formation_energy_eV_per_atom": -0.259, "structure_is_from": "the Materials Project"}, {"formula": "P4S10", "space_group": "P-1", "share_of_atoms": 0.35, "formation_energy_eV_per_atom": -0.221, "structure_is_from": "the Materials Project"}], "energy_above_that_mixture_meV_per_atom": 6}, "measured": ["Measured at an unlisted temperature: a = 11.210 Å, b = 6.998 Å, c = 6.731 Å and β = 126.84° (Toffoli et al., Acta Crystallographica B, 1978; COD 2105351). The relaxed volume is 5.4% larger. In the measured cell, the relaxed fractional coordinates put every atom within 0.12 Å of its measured place.", "Measured: volume 21.13 Å³/atom (diffraction)."], "structure": {"cell": {"a": 11.604, "b": 7.022, "c": 7.064, "beta": 129.31}, "sites": [["Ag", "4g", 0, 0.23, 0], ["P", "4i", 0.1523, 0, 0.5886], ["S", "4h", 0, 0.2215, 0.5], ["S", "4i", 0.2, 0, 0.3601], ["S", "4i", 0.3227, 0, 0.9469]], "relaxed_in": "r²SCAN", "before_relaxation": {"source": "a measured one from the Crystallography Open Database", "space_group": "C2/m", "cell": {"a": 11.21, "b": 6.998, "c": 6.731, "beta": 126.84}, "sites": [["Ag", "4g", 0, 0.2285, 0], ["P", "4i", 0.1545, 0, 0.5915], ["S", "4h", 0, 0.221, 0.5], ["S", "4i", 0.2095, 0, 0.358], ["S", "4i", 0.3182, 0, 0.9531]]}}, "notes_on_the_results": {"notes": ["Its volume ends 5% larger than in the measured structure from which it began, which is beyond the usual error.", "Through its 4 S, Ag shares edges with 2 Ag, and corners with 4 P. Through its 4 S, P shares an edge with 1 P, and corners with 4 Ag.", "Another structure of this formula, one built by analogy with a form of CuPS₃, in space group P4_2/mnm, lies 3 meV per atom above the crystal, which counts as a tie, and its volume is about 14% larger.", "The relaxed crystal is itself among the listed phases, one from the Materials Project, and the Materials Project or the COD lists a sample in its space group.", "No moments survive from a start with parallel spins.", "The band gap is indirect, from a point near k = (0.44, 0.22, −0.24) to the zone-boundary point k = (0, 0, 0.5). The least direct gap lies at a point near k = (0.2, 0, 0.12). Here k is in the reciprocal axes of the conventional cell."]}, "run_times": {"relaxation_and_ground_state": ["r²SCAN single point, 2 runs (10 atoms): 11 s (48 k-points, spin-polarised) and 14 s (192 k-points) on 4 vCPUs (AMD EPYC).", "r²SCAN relaxation (10 atoms, 48 k-points, 7 steps): 12 s on 4 vCPUs (AMD EPYC).", "r²SCAN single point with band energies (10 atoms, 48 k-points, bands at 98 k-points): 6 s on 16 vCPUs (AMD EPYC).", "r²SCAN single point with band energies, 2 runs (10 atoms, 48 k-points): 8 s (bands at 30 k-points) and 10 s (bands at 50 k-points) on 4 vCPUs (AMD EPYC).", "Together these used 5.3 vCPU-minutes."]}}